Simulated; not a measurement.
{"formula": "NaBr", "space_group": "Fm-3m", "property": "relaxed structure and ground state", "method": {"name": "r²SCAN+rVV10", "program": "dft", "in_general": "The crystal is relaxed with density functional theory in a plane-wave PAW code, using r²SCAN+rVV10, with spin. That is r²SCAN, a meta-GGA functional, with the nonlocal rVV10 term for dispersion forces. DFT starts from a learned potential's guess (PET-MAD or PET-OMat) where that lies near the starting structure, and from the starting structure too where the guess goes far. A few collinear magnetic orders are tried wherever a moment survives, and the relaxation keeps the starting symmetry unless such an order lowers it. All this is at 0 K, for perfectly ordered crystals, without zero-point energy, spin–orbit coupling or a Hubbard U."}, "structure": {"cell": {"a": 5.897}, "sites": [["Na", "4a", 0, 0, 0], ["Br", "4b", 0.5, 0.5, 0.5]], "relaxed_in": "r²SCAN+rVV10", "starting_structure": "a measured one from the Crystallography Open Database", "before_relaxation": {"space_group": "Fm-3m", "cell": {"a": 5.974}, "sites": [["Na", "4a", 0, 0, 0], ["Br", "4b", 0.5, 0.5, 0.5]]}}, "values": {"volume_Å3_per_atom": 25.63, "density_g_per_cm3": 3.33, "formation_energy_eV_per_atom": -1.8, "cohesive_energy_eV_per_atom": 3.11, "band_gap_eV": 4.99, "least_direct_gap_eV": 4.99, "magnetic_order": "none"}, "measured": ["Measured at 305 K: a = 5.974 Å (Deshpande, Acta Crystallographica, 1961; COD 9007464). The relaxed volume is 3.8% smaller."], "notes_on_the_results": {"notes": ["Relaxed NaBr: space group Fm-3m, 2 atoms in the primitive cell, 25.63 Å³ per atom, 3.33 g/cm³", "Neighbours: Na has 6 Br at 2.95 Å [NaBr₆ octahedron]. Br has 6 Na at 2.95 Å.", "Formation energy: −1.800 eV per atom, from bcc Na (space group Im-3m) and solid Br₂ (space group Cmce).", "Magnetism: no moments survive from a start with parallel spins.", "Band gap (r²SCAN+rVV10): 4.99 eV, direct, at Γ."]}, "run_times": {"this_calculation": ["r²SCAN+rVV10 single point, 2 runs (2 atoms): 4 s (6×6×6 k-mesh, spin-polarised) and 4 s (9×9×9 k-mesh) on 4 vCPUs (Intel Xeon).", "r²SCAN+rVV10 relaxation (2 atoms, 6×6×6 k-mesh, 4 steps): 4 s on 4 vCPUs (Intel Xeon).", "r²SCAN+rVV10 single point with band energies, 2 runs (2 atoms, 6×6×6 k-mesh): 1 s (bands at 2 k-points) and 2 s (bands at 45 k-points) on 4 vCPUs (Intel Xeon).", "Together these used 60 vCPU-seconds."]}}